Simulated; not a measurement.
{"formula": "Mg14AlSi", "space_group": "P-6m2", "property": "electric field gradients and quadrupole couplings", "method": {"name": "r²SCAN", "program": "dft", "known_error": "In our tests on 74 crystals, 83 quadrupole couplings of various elements lay typically 10% from the measured ones, and within 25% four times in five, though small ones can be far off."}, "caution": "Some of these results are doubtful; see the notes after them.", "values": {"sites": null}, "structure": {"cell": {"a": 6.234, "c": 10.114}, "sites": [["Mg", "2g", 0, 0, 0.2491], ["Mg", "3j", 0.8329, 0.1671, 0], ["Mg", "3k", 0.8347, 0.1653, 0.5], ["Mg", "6n", 0.4972, 0.5028, 0.2533], ["Al", "1c", "1/3", "2/3", 0], ["Si", "1d", "1/3", "2/3", 0.5]], "relaxed_in": "r²SCAN", "starting_structure": "a calculated one from the Alexandria database"}, "ground_state": {"method": "r²SCAN", "program": "dft", "energy_above_hull_meV_per_atom": 76, "magnetic_order": "none"}, "notes_on_the_results": {"notes": ["The gradients are for atoms at rest. Vzz is the tensor's principal value of largest size, in 10²¹ V/m², and η its asymmetry. C_Q is the size of eQVzz/h, for ²⁷Al, which has spin 5/2 and Q = +146.6 mb (Stone, IAEA, INDC(NDS)-0833, 2021). A site's number counts its element's sites in the structure's order. None is given as a value, since a gradient at Al didn't settle.", "The gradient at Al didn't settle, since its Vzz of about +0.14 changes by 0.08 on a coarser mesh of k-points.", "Vzz at other sites: Mg1 +0.05, Mg2 −0.23, Mg3 +0.56, Mg4 +0.33, Si +0.74. Vzz at Si is unsure, since it changes much with the k-points.", "At another element's site that isn't called unsure, a coarser mesh of k-points may change the gradient by up to a quarter, or by 0.04 × 10²¹ V/m² where it is small.", "The remaining notes are on the crystal's structure and ground state.", "Learned potentials relaxed some other structures of this formula and put them higher, and DFT didn't calculate them, so one may still be lower."]}, "run_times": {"this_property": ["r²SCAN single point with electric field gradients (16 atoms, 700 k-points): 16 s on 16 vCPUs (Intel Xeon).", "r²SCAN single point with electric field gradients (16 atoms, 320 k-points): 43 s on 4 vCPUs (Intel Xeon).", "Together these used 7.1 vCPU-minutes."]}}